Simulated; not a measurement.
{"formula": "AgCuNiF6", "space_group": "P-31c", "property": "refractive index and optical absorption", "method": {"name": "r²SCAN+U by independent particles, moved to HSE06's gap, without excitons, local fields, phonons or spin–orbit coupling", "program": "dft", "known_error": "We have no test on magnets, and in our tests on 54 other crystals with direct gaps over 1.2 eV, it missed the refractive index measured below the gap by 3% on average."}, "notes": ["HSE06 can hold up moments and open a false gap in a compound that is really a metal, as many with one d electron or a mixed valence are.", "The onsets share the error of HSE06's gap. In our tests on 44 magnetic insulators of 3d metals, HSE06 missed the measured gap, mostly an edge of absorption, by 0.7 eV on average, and was usually too wide.", "Coordinates of k are in the reciprocal axes of the conventional cell.", "The remaining notes are on the crystal's structure and ground state.", "r²SCAN+U can choose the wrong magnetic order, or give one to a crystal that really has none."], "caution": "Some of these results are doubtful; see the notes after them.", "structure": {"cell": {"a": 5.161, "c": 9.951}, "sites": [["Ag", "2b", 0, 0, 0], ["Cu", "2c", "1/3", "2/3", 0.25], ["Ni", "2d", "2/3", "1/3", 0.25], ["F", "12i", 0.0119, 0.3659, 0.1432]], "relaxed_in": "r²SCAN+U (U = 2.4 eV on Ni)", "starting_structure": "a calculated one from the Alexandria database"}, "values": {"refractive_index_at_long_wavelengths": 2.64, "electronic_permittivity": 6.97, "refractive_index_at_589_nm": 0.0, "birefringence_at_long_wavelengths": 0.116, "birefringence_at_589_nm": 0.0, "abbe_number": null, "onset_of_direct_absorption_at_1_per_μm_eV": 1.19, "onset_above_band_gap_eV": 0.0, "onset_of_direct_absorption_at_10_per_μm_eV": 1.26, "direct_absorption_at_589_nm_per_μm": 0, "efficiency_of_an_ideal_solar_cell_0.5_μm_thick_by_direct_absorption_percent": 29.2}, "ground_state": {"method": "r²SCAN+U", "program": "dft", "energy_above_hull_meV_per_atom": 17, "magnetic_order": "antiferromagnetic"}, "notes_on_the_results": {"notes": ["Every transition is moved up by 0.75 eV, which makes the least direct gap 1.19 eV, as in HSE06. That is also its band gap, to within 0.02 eV.", "The transition across r²SCAN+U's least direct gap, at a point near k = (0.33, 0.33, 0.34), is weak: its Kane energy 2|p|²/m is 0.03 eV, as a mean over polarisations (0.05 across c and 0.00 along c). No transition at that point up to 3.0 eV higher has a mean Kane energy of 1 eV. But absorption is strong just above that gap, so the transition across the least direct gap doesn't describe the edge.", "The polarisations' onsets lie close together: their spread, from where one reaches 1 per μm to where all do, is 0.06 eV.", "Up to 8 eV, the mean ε₂, smoothed by 0.1 eV, has 5 peaks, of which the lowest in energy and the most prominent are 22 at 1.5 eV, 2.0 at 2.5 eV, 1.6 at 5.2 eV and 1.5 at 6.0 eV.", "Light of 589 nm lies above the direct gap, so the index there is the real part of a complex one, which we haven't tested and which can change fast with the wavelength. The index rises by 0.8748 from 656 to 486 nm, for an Abbe number of -1.1, which doesn't count, since the crystal absorbs at or near those wavelengths.", "The mean indices, the absorption, its onsets and the efficiency are from n and k averaged over the three principal polarisations, whose permittivities are the eigenvalues of the complex tensor. The electronic permittivity is the mean of those eigenvalues in the static limit, and so needn't be the mean index squared. At 589 nm the three polarisations have indices of 0.00, 0.00 and 0.00, and coefficients 4πk/λ of 31, 10 and 10 per μm. Where the polarisations differ much, a real film or powder can be far from their mean, depending on its grains' size and orientation. For the first, second and third polarisations, ε₁ is negative, with next to no ε₂, so no transition absorbs that light and it is reflected. The index, which is the real part of a complex one, is then nearly zero. The coefficient only says how fast the light dies away inside the crystal, and counts as zero in the mean. Strong transitions at lower photon energies push at least one polarisation's ε₁ near or below zero there. Local fields and those transitions' lifetimes would move and weaken that resonance, so the values at this wavelength are only rough.", "Sunlight (AM1.5G) offers 40.8 mA/cm² above the band gap of 1.18 eV, of which a film 500 nm thick on a mirror, with no reflection at its front, absorbs 35.8. With only the radiative loss of a perfect absorber with that gap, a film's efficiency would be 29.2%. That is as uncertain as the absorption near the edge.", "At photon energies where a polarisation has a negative ε₁ and an ε₂ under 0.05, it reflects light and hardly absorbs it, so its k counts as zero in the absorption, the onsets and the efficiency. That holds for a uniform film, and for these smeared lines, which have no far tails. Lines with tails could absorb much of that light, and so could a film of very fine grains, unless all three ε₁ are negative. Counting that k would raise the efficiency from 29.2 to 33.1%.", "The shift exceeds the gap that it corrects, so the strength of the absorption near the edge is uncertain. Where that absorption is strong, the index is uncertain too, even at long wavelengths. In a magnet one shift for all transitions is crude, and those within an ion's own shell, which colour many such crystals, are missing.", "The remaining notes are on the crystal's structure and ground state.", "The crystal has moments on Cu, which has no U, and in our tests on such compounds the gap in r²SCAN+U was typically a third of HSE06's."]}, "run_times": {"this_property": ["HSE06 single point with band energies (18 atoms, 48 k-points, bands at 8 k-points, spin-polarised): 2.8 min on 16 vCPUs (AMD EPYC).", "r²SCAN+U single point with independent-particle optics, 2 runs (18 atoms, 196 k-points, spin-polarised): 55 s (1 k-point for the optics, 31 empty bands) and 12 min (62 empty bands, k·p interpolation between the k-points) on 16 vCPUs (AMD EPYC).", "Together these used 4.3 vCPU-hours."]}}